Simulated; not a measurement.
{"formula": "K2Ag2MgBr6", "space_group": "C2/m", "property": "relaxed structure and formation energy", "method": {"name": "r²SCAN+rVV10", "program": "dft"}, "notes": ["A learned potential took the relaxation's first steps, and DFT finished it. No distortion of lower symmetry was looked for, except any that an order of spins or orbitals brings, so the crystal may be unstable against one.", "The hull is built from a list of measured and predicted phases of these elements, in the same method. Most of those were relaxed by a learned potential and then loosely by DFT, which in a few left the potential's cell as it was.", "In our tests the cohesive energies of 22 transition metals missed by 0.4 eV per atom on average, and a compound carries its elements' errors in proportion.", "A label such as Br1 counts that element's sites, in the structure's order.", "The formation energy is relative to bcc K, fcc Ag, hcp Mg and solid Br₂.", "Our list of phases has no other structure of this formula, so none was compared.", "r²SCAN+rVV10 puts Cu's and Ag's filled d levels too high, so such a compound's gap is typically 1 to 2 eV too narrow, and can close."], "structure": {"cell": {"a": 14.208, "b": 7.466, "c": 7.232, "beta": 120.83}, "sites": [["K", "4i", 0.2484, 0, 0.6884], ["Ag", "4i", 0.4208, 0, 0.2799], ["Mg", "2a", 0, 0, 0], ["Br", "4i", 0.2112, 0, 0.0931], ["Br", "8j", 0.0592, 0.2465, 0.3052]], "relaxed_in": "r²SCAN+rVV10", "before_relaxation": {"source": "a calculated one from the Alexandria database", "space_group": "C2/m", "cell": {"a": 13.924, "b": 7.79, "c": 7.707, "beta": 120.57}, "sites": [["K", "4i", 0.2386, 0, 0.6858], ["Ag", "4i", 0.433, 0, 0.276], ["Mg", "2a", 0, 0, 0], ["Br", "4i", 0.2159, 0, 0.0864], ["Br", "8j", 0.0611, 0.2386, 0.2942]]}}, "values": {"formation_energy_eV_per_atom": -1.274, "energy_above_hull_meV_per_atom": 80, "cohesive_energy_eV_per_atom": 2.99, "band_gap_eV": 2.64, "gap_is_direct": true, "least_direct_gap_eV": 2.64, "density_g_per_cm3": 4.02, "volume_Å3_per_atom": 29.94, "magnetic_order": "none", "dimensions_of_bonding": 3, "is_polar": false, "nearest_neighbours_Å": {"Ag–Br": 2.56, "Mg–Br": 2.66, "K–Br": 3.23}, "neighbours": {"K": "8 Br (5 at 3.23 to 3.31 and 3 at 3.98 to 4.06 Å) and 1 Ag at 3.68 Å [4 more Br at 4.76 to 4.77 Å]", "Ag": "5 Br (1 at 2.56, 2 at 2.67 and 2 at 3.43 Å) and 1 Ag at 2.80 Å", "Mg": "6 Br (4 at 2.66 and 2 at 2.72 Å) [MgBr₆ octahedron]", "Br1": "1 Ag at 2.56 Å, 1 Mg at 2.72 Å and 4 K (1 at 3.23, 2 at 3.98 and 1 at 4.06 Å)", "Br2": "1 Mg at 2.66 Å, 2 Ag at 2.67 and 3.43 Å and 2 K at 3.26 and 3.31 Å"}, "lowest_mixture_of_other_formulas": [{"formula": "KMgBr3", "space_group": "Pnma", "share_of_atoms": 0.455, "formation_energy_eV_per_atom": -1.839, "structure_is_from": "Alexandria"}, {"formula": "AgBr", "space_group": "Fm-3m", "share_of_atoms": 0.364, "formation_energy_eV_per_atom": -0.436, "structure_is_from": "the Materials Project"}, {"formula": "KBr", "space_group": "Fm-3m", "share_of_atoms": 0.182, "formation_energy_eV_per_atom": -1.979, "structure_is_from": "the Materials Project"}], "energy_above_that_mixture_meV_per_atom": 80}, "notes_on_the_results": {"notes": ["Through its 5 Br, Ag shares a face with 1 Ag, and corners with 5 Mg. Through its 6 Br, Mg shares corners with 10 Ag. That count leaves out K.", "No moments survive from a start with parallel spins.", "The band gap is direct, at Γ."], "on_the_method": {"known_error": "On compounds with a large volume per atom in our tests, it missed measured formation enthalpies by 0.06 eV per atom and volumes by 1.7% on average. Its competing phases and elements may have used any of our builds. Put on one zero, their energies agreed within 0.13 meV per atom in nine of ten, but about one magnetic run in fifty ended in another state."}}, "run_times": {"relaxation_and_ground_state": ["The learned potential PET-MAD, first guess at the structure, which DFT may not use (11 atoms): 18 s on 4 vCPUs (AMD EPYC).", "r²SCAN+rVV10 single point (11 atoms, 3×3×3 k-mesh, spin-polarised): 14 s on 4 vCPUs (Intel Xeon).", "r²SCAN+rVV10 single point (11 atoms, 120 k-points): 11 s on 16 vCPUs (Intel Xeon).", "r²SCAN+rVV10 relaxation (11 atoms, 3×3×3 k-mesh, 6 steps): 9 s on 16 vCPUs (Intel Xeon).", "r²SCAN+rVV10 single point with band energies (11 atoms, 30 k-points, bands at 84 k-points): 9 s on 16 vCPUs (Intel Xeon).", "r²SCAN+rVV10 single point with band energies (11 atoms, 30 k-points, bands at 5 k-points): 8 s on 4 vCPUs (Intel Xeon).", "Together these used 10 vCPU-minutes."]}}